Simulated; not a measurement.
{"formula": "LaAuO2", "space_group": "Immm", "property": "Bader charges", "method": {"name": "r²SCAN, with Bader's analysis of the density", "program": "our DFT code", "known_error": "In our tests on over 100 crystals, our DFT code's and VASP's mean charges of an element differed by 0.01 e in the median, and by about 0.3 e at most, in perchlorates, where our DFT code's match a calculation with all the electrons."}, "notes": ["A Bader charge is not an oxidation state: in a salt it's usually smaller, and in an alloy it also counts how the atoms share the space.", "Our own script averages the atoms' charges, and gives any maximum of the density on a bond between two like atoms of a non-metal or metalloid to those atoms.", "The values leave out spin–orbit coupling.", "The remaining notes are on the crystal's structure and ground state.", "In our tests on compounds of Rh, Ir, Pd, Pt or Au with oxygen or a halogen, the gap in r²SCAN was typically 30 to 50% narrower than HSE06's, which may itself be too wide.", "With spin–orbit coupling a gap in r²SCAN is usually too narrow, so it needn't be nearer the real one than the gap without."], "caution": "The crystal's structure or ground state is in some doubt; see the notes after the results.", "structure": {"cell": {"a": 3.843, "b": 6.301, "c": 12.372}, "sites": [["La", "4i", 0, 0, 0.3016], ["Au", "4g", 0, 0.247, 0], ["O", "8l", 0, 0.2596, 0.1627]], "relaxed_in": "r²SCAN", "starting_structure": "a calculated one from the Alexandria database"}, "values": {"mean_charges_e": {"La": 2.13, "Au": 0.3, "O": -1.22}, "mean_basin_volumes_Å3": {"La": 19.4, "Au": 27.0, "O": 14.2}}, "ground_state": {"method": "r²SCAN", "program": "our DFT code", "energy_above_hull_meV_per_atom": 76, "magnetic_order": "none"}, "notes_on_the_results": {"notes": ["The remaining notes are on the crystal's structure and ground state.", "Another structure of this formula, one from the Materials Project in space group P6_3/mmc, lies 14 meV per atom below the crystal."]}, "run_times": {"this_property": ["Our DFT code, r²SCAN single point with Bader charges (8 atoms, 240 k-points): 11 s on 4 vCPUs (AMD EPYC)."]}}